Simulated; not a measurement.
{"material": "amorphous SiO₂/largely crystalline HfO₂ with an oxide layer of 50% B and 50% Pa, at 3.6×10¹⁴ cations/cm²", "family": "thinner and thicker dipole layers between amorphous silica and largely crystalline hafnia", "design": {"dopant": "Pa", "codopant": "B", "share": 50, "cations": 4}, "added_cations_1e14_per_cm2": {"B": 1.81, "Pa": 1.81}, "method": "Learned potentials made this structure. NEP89 quenched the two films, and PET-MAD relaxed them, and then, with every mass set to 25 u, melted the middle of the stack at 5000 K, held it at 3200 K for 4.5 ps, cooled it to 1400 K in 9 ps and then to 100 K, and relaxed it. r²SCAN at 500 eV (PAW, Γ point, dipole correction) then relaxed it for up to 12 steps, towards 0.12 eV/Å. Atoms tagged 0 stayed where the potentials put them, and those tagged 2 moved as one body. The undoped stacks' and crystalline oxides' values were calculated beforehand in the DFT code, with the same PAW files. A threshold shift is the vacuum step of a blank, which is the same stack with a layer of HfO₂, less this stack's. The blank's layer has as many cations as this one. What HSE06 adds to the blank is taken from a blank with eight. No cell was tested for whether bonds still join the silica to the hafnia.", "check_against_measurements": "At this dose the method failed its check. With La, Al and Y, mean shifts from the blank were 0.165 V off, where predicting no shift gives 0.166, though the three came out in the measured order. From the stack with no layer, which wasn't the check's zero, they were 0.05 V off. The measured values were interpolated or scaled from other doses, and the other elements and quantities are unchecked at this one. No measured shift was compared for B. No measured shift was compared for Pa.", "limits": "There is no silicon channel, gate metal or fixed charge, and the layer was put at the interface by hand. The potentials have no explicit long-range electrostatics. PET-MAD's energies favour large dipoles more than r²SCAN's do, so it probably exaggerates differences between layers. The slab's free faces can set its gap. The melt's height is fixed by an assumed volume for each oxide, which the added thickness mostly repeats.", "note": "This is one small glass. Its step scatters from glass to glass by 0.6 to 1.2 V, depending on the layer, so only the mean of many is a prediction. A state's shares are as the DFT code divides it among the atoms, and another division would give other shares.", "zero_of_the_shifts": "The blank only adds HfO₂ to HfO₂, which should shift nothing, yet its vacuum step lies 0.21 ± 0.05 V from that of the stack with no layer, for an unknown cause. So the zero of these shifts is unsure by about that much, and those from the blank were mostly more negative than the measured ones.", "threshold_shift_of_all_cells_V": {"mean": -0.231, "standard_error": 0.065, "cells": 126, "mean_from_the_stack_with_no_layer": -0.014}, "r2SCAN": {"vacuum_step_hafnia_less_silica_eV": -0.65, "slab_gap_eV": 2.692, "highest_filled_state_shares": {"O": 0.95, "Si": 0.0, "Hf": 0.05, "Pa": 0.0, "B": 0.0}, "lowest_empty_state_shares": {"O": 0.09, "Si": 0.0, "Hf": 0.0, "Pa": 0.91, "B": 0.0}, "threshold_shift_V": -1.229, "largest_force_left_eV_per_angstrom": 0.087, "dopants": {"B": {"effective_coordination_number": 2.96, "oxygen_bond_angstrom": 1.381, "share_of_its_oxygens_on_Si": 0.0, "share_of_its_oxygens_on_Hf": 1.0}, "Pa": {"effective_coordination_number": 4.29, "oxygen_bond_angstrom": 2.108, "share_of_its_oxygens_on_Si": 0.22, "share_of_its_oxygens_on_Hf": 0.78}}, "Si_O_Si_bridges": 42, "oxygens_on_one_Si": 11, "O_O_bonds": 0}, "structure_from_the_learned_potentials": {"cell_angstrom": [10.5, 10.5, 28.0], "elements": "O Si Si O O Si Si O O Si O O O O O O Si Si O O O O O Si O O O O O Si O O Si Si Si O O O O O Si O Si O O Si O Si O O O O O O Si Si Si O Si O Si O O O O O Si Si Si O O O O O Hf O O O O O Hf O Hf O Hf O O O O Hf O O O O O Hf O Hf Hf O Hf O O Hf Hf O O O O Hf O O Hf O O Hf Hf O Hf Hf O Hf Hf O O O Hf O O O O Hf O Hf O O Hf Hf O O O O O O O O O Pa Pa B O O O O B O", "tags": "100010010110110111110011000011111010011100101100100110011100101100100111222212212121221211222221122221211212112212211212111111212112211222111111111111111111", "positions_angstrom": [[1.332, 2.413, 10.823], [0.858, 0.258, 6.605], [0.683, 7.931, 6.257], [0.767, 7.976, 7.887], [7.489, 1.448, 16.012], [5.648, 7.048, 6.512], [1.409, 3.101, 6.67], [2.653, 5.216, 12.742], [6.904, 7.275, 5.459], [4.962, 1.828, 10.708], [10.414, 9.04, 12.127], [8.52, 2.298, 8.132], [4.924, 3.04, 11.781], [8.764, 3.208, 14.443], [2.857, 6.079, 7.977], [3.877, 2.751, 14.519], [1.643, 6.356, 12.198], [7.994, 2.97, 15.906], [8.605, 7.5, 11.139], [1.868, 9.116, 10.267], [10.346, 3.455, 6.412], [1.143, 9.414, 5.723], [8.378, 8.26, 18.983], [9.269, 8.914, 11.016], [4.306, 6.373, 5.856], [8.108, 4.556, 6.911], [7.948, 8.412, 7.544], [8.141, 2.042, 5.659], [7.963, 9.999, 11.321], [7.424, 2.487, 9.344], [1.069, 2.66, 13.402], [1.606, 6.272, 10.524], [5.344, 6.82, 11.379], [8.178, 8.204, 5.923], [6.249, 9.676, 11.074], [1.36, 10.481, 8.128], [1.685, 6.778, 5.729], [3.56, 1.708, 9.885], [6.311, 9.367, 9.514], [2.205, 7.92, 12.571], [8.206, 0.493, 6.213], [6.148, 6.028, 7.66], [8.396, 1.119, 11.98], [6.993, 0.261, 7.308], [0.2, 6.215, 12.818], [1.523, 9.207, 11.859], [1.627, 2.932, 8.257], [8.802, 3.104, 6.736], [9.883, 9.349, 9.599], [5.395, 8.51, 7.241], [6.852, 3.969, 9.162], [6.025, 1.692, 9.455], [4.105, 6.677, 10.347], [9.749, 0.4, 6.727], [2.838, 5.842, 6.383], [2.399, 2.818, 9.678], [8.156, 6.013, 10.685], [8.551, 5.884, 9.108], [6.639, 9.308, 7.976], [1.596, 1.596, 6.037], [0.988, 1.633, 12.194], [2.412, 4.269, 6.097], [5.7, 8.365, 11.785], [5.364, 0.428, 11.506], [9.667, 7.594, 5.734], [8.064, 9.692, 5.218], [2.904, 5.848, 9.613], [0.899, 9.18, 8.978], [7.376, 5.182, 8.228], [8.066, 2.157, 10.803], [9.98, 1.074, 12.032], [3.112, 4.262, 9.861], [4.626, 6.477, 20.971], [4.296, 8.227, 22.782], [3.148, 9.977, 22.356], [7.105, 4.727, 22.735], [8.892, 6.296, 17.553], [9.55, 8.23, 22.779], [7.148, 9.981, 20.776], [7.743, 6.004, 14.39], [0.484, 1.228, 21.249], [3.279, 8.328, 18.819], [5.741, 4.727, 21.257], [5.909, 8.246, 19.14], [3.151, 2.977, 22.353], [1.853, 4.733, 22.732], [7.263, 8.568, 14.389], [7.154, 6.471, 20.774], [9.292, 3.22, 16.868], [7.057, 9.825, 18.572], [4.624, 2.977, 20.963], [4.622, 9.98, 20.971], [9.875, 6.481, 20.966], [1.852, 1.228, 22.722], [9.549, 4.733, 22.782], [3.669, 10.277, 18.838], [6.088, 6.538, 16.858], [8.404, 6.478, 22.359], [5.739, 1.23, 21.26], [9.547, 1.223, 22.777], [8.402, 2.978, 22.364], [6.754, 3.865, 16.311], [1.898, 2.981, 20.769], [10.406, 5.025, 17.191], [4.253, 4.279, 13.316], [7.154, 2.978, 20.777], [1.278, 3.406, 16.988], [9.874, 2.982, 20.973], [7.647, 0.926, 13.339], [9.234, 5.101, 13.629], [9.868, 9.978, 20.961], [7.108, 8.227, 22.727], [5.989, 6.886, 14.828], [1.898, 9.975, 20.768], [1.903, 6.477, 20.769], [0.377, 2.722, 15.286], [7.13, 6.624, 18.63], [4.293, 1.232, 22.781], [5.151, 4.66, 17.098], [3.151, 6.476, 22.357], [10.28, 0.783, 15.171], [2.396, 3.306, 18.58], [2.214, 6.752, 18.745], [6.038, 4.925, 18.98], [0.828, 4.756, 19.082], [5.244, 6.119, 12.835], [0.489, 4.732, 21.254], [5.542, 0.683, 19.056], [1.855, 8.23, 22.726], [3.803, 10.038, 16.777], [2.26, 1.519, 15.666], [8.402, 9.977, 22.358], [7.105, 1.232, 22.736], [9.954, 8.253, 17.66], [0.584, 7.983, 19.245], [4.295, 4.723, 22.776], [0.488, 8.231, 21.251], [5.737, 8.229, 21.257], [6.547, 6.15, 10.584], [10.262, 8.692, 15.526], [1.04, 9.8, 17.48], [8.712, 9.959, 17.31], [3.417, 5.085, 18.302], [2.521, 1.348, 18.862], [4.699, 5.245, 15.116], [6.149, 9.562, 16.729], [8.613, 4.889, 11.7], [1.469, 9.933, 15.615], [8.172, 10.146, 15.175], [3.394, 2.375, 15.718], [3.869, 2.909, 16.911], [0.122, 4.808, 15.176], [1.033, 6.746, 17.095], [4.641, 8.408, 15.257], [4.867, 9.315, 16.231], [1.857, 0.203, 12.466]]}, "structure_after_r2SCAN": {"cell_angstrom": [10.5, 10.5, 28.0], "elements": "O Si Si O O Si Si O O Si O O O O O O Si Si O O O O O Si O O O O O Si O O Si Si Si O O O O O Si O Si O O Si O Si O O O O O O Si Si Si O Si O Si O O O O O Si Si Si O O O O O Hf O O O O O Hf O Hf O Hf O O O O Hf O O O O O Hf O Hf Hf O Hf O O Hf Hf O O O O Hf O O Hf O O Hf Hf O Hf Hf O Hf Hf O O O Hf O O O O Hf O Hf O O Hf Hf O O O O O O O O O Pa Pa B O O O O B O", "tags": "100010010110110111110011000011111010011100101100100110011100101100100111222212212121221211222221122221211212112212211212111111212112211222111111111111111111", "positions_angstrom": [[1.354, 2.375, 10.768], [0.858, 0.258, 6.605], [0.683, 7.931, 6.257], [0.767, 7.976, 7.887], [7.68, 1.343, 15.988], [5.648, 7.048, 6.512], [1.409, 3.101, 6.67], [2.722, 5.241, 12.717], [6.904, 7.275, 5.459], [4.995, 1.825, 10.675], [10.439, 9.039, 12.097], [8.52, 2.298, 8.132], [4.99, 3.051, 11.719], [8.888, 3.116, 14.36], [2.857, 6.079, 7.977], [3.97, 2.71, 14.419], [1.695, 6.366, 12.189], [8.13, 2.877, 15.829], [8.643, 7.502, 11.109], [1.886, 9.099, 10.248], [10.346, 3.455, 6.412], [1.143, 9.414, 5.723], [8.571, 8.19, 18.866], [9.282, 8.921, 10.994], [4.306, 6.373, 5.856], [8.108, 4.556, 6.911], [7.948, 8.412, 7.544], [8.141, 2.042, 5.659], [7.983, 10.003, 11.296], [7.439, 2.495, 9.348], [1.147, 2.669, 13.323], [1.649, 6.295, 10.517], [5.397, 6.814, 11.335], [8.178, 8.204, 5.923], [6.267, 9.674, 11.069], [1.36, 10.481, 8.128], [1.685, 6.778, 5.729], [3.598, 1.71, 9.844], [6.323, 9.35, 9.513], [2.242, 7.937, 12.569], [8.206, 0.493, 6.213], [6.148, 6.028, 7.66], [8.433, 1.123, 11.966], [6.993, 0.261, 7.308], [0.246, 6.23, 12.789], [1.546, 9.198, 11.834], [1.627, 2.932, 8.257], [8.802, 3.104, 6.736], [9.889, 9.377, 9.584], [5.395, 8.51, 7.241], [6.852, 3.969, 9.162], [6.061, 1.671, 9.431], [4.151, 6.675, 10.313], [9.749, 0.4, 6.727], [2.838, 5.842, 6.383], [2.429, 2.815, 9.654], [8.212, 6.011, 10.653], [8.586, 5.869, 9.072], [6.639, 9.308, 7.976], [1.596, 1.596, 6.037], [1.026, 1.616, 12.146], [2.412, 4.269, 6.097], [5.72, 8.359, 11.774], [5.382, 0.43, 11.49], [9.667, 7.594, 5.734], [8.064, 9.692, 5.218], [2.933, 5.846, 9.606], [0.899, 9.18, 8.978], [7.376, 5.182, 8.228], [8.076, 2.168, 10.81], [10.017, 1.068, 11.982], [3.128, 4.26, 9.853], [4.831, 6.391, 20.839], [4.501, 8.14, 22.65], [3.353, 9.891, 22.224], [7.31, 4.641, 22.604], [9.069, 6.227, 17.436], [9.754, 8.144, 22.647], [7.353, 9.894, 20.645], [7.857, 5.931, 14.32], [0.689, 1.141, 21.118], [3.489, 8.223, 18.675], [5.946, 4.64, 21.126], [6.104, 8.171, 19.004], [3.356, 2.89, 22.222], [2.058, 4.646, 22.6], [7.407, 8.507, 14.282], [7.359, 6.385, 20.643], [9.426, 3.156, 16.788], [7.229, 9.751, 18.459], [4.829, 2.891, 20.831], [4.827, 9.894, 20.84], [10.08, 6.394, 20.834], [2.056, 1.141, 22.59], [9.753, 4.646, 22.651], [3.814, 10.186, 18.752], [6.254, 6.471, 16.746], [8.609, 6.391, 22.227], [5.944, 1.143, 21.129], [9.751, 1.137, 22.646], [8.607, 2.892, 22.232], [6.866, 3.754, 16.177], [2.103, 2.895, 20.638], [10.575, 4.959, 17.091], [4.32, 4.275, 13.269], [7.359, 2.891, 20.646], [1.437, 3.337, 16.872], [10.079, 2.895, 20.842], [7.724, 0.888, 13.338], [9.335, 5.026, 13.569], [10.073, 9.891, 20.829], [7.312, 8.141, 22.596], [6.118, 6.85, 14.739], [2.103, 9.888, 20.637], [2.108, 6.39, 20.638], [0.506, 2.635, 15.224], [7.32, 6.55, 18.514], [4.498, 1.145, 22.65], [5.308, 4.593, 17.006], [3.355, 6.39, 22.225], [10.466, 0.671, 15.036], [2.557, 3.212, 18.469], [2.41, 6.663, 18.622], [6.246, 4.841, 18.847], [1.008, 4.672, 18.962], [5.33, 6.088, 12.778], [0.694, 4.645, 21.123], [5.699, 0.589, 18.922], [2.06, 8.143, 22.594], [3.972, 9.985, 16.678], [2.402, 1.43, 15.559], [8.607, 9.89, 22.226], [7.31, 1.145, 22.605], [10.142, 8.165, 17.553], [0.793, 7.908, 19.112], [4.5, 4.637, 22.645], [0.693, 8.145, 21.119], [5.942, 8.142, 21.126], [6.606, 6.172, 10.532], [10.454, 8.63, 15.414], [1.239, 9.709, 17.338], [8.888, 9.864, 17.188], [3.597, 4.983, 18.223], [2.656, 1.254, 18.73], [4.807, 5.202, 15.049], [6.328, 9.506, 16.578], [8.683, 4.87, 11.639], [1.654, 9.836, 15.476], [8.319, 10.065, 15.105], [3.523, 2.305, 15.625], [4.018, 2.824, 16.807], [0.246, 4.725, 15.082], [1.216, 6.654, 16.973], [4.767, 8.386, 15.124], [5.029, 9.276, 16.11], [1.894, 0.191, 12.431]]}, "run_times": ["melt and quench of 2 cells with the learned potential PET-MAD, 64 runs (156 atoms): 2,902 to 4,770 s each on 4 vCPUs (AMD EPYC).", "r²SCAN relaxation, 127 runs (156 atoms): 248 to 3,036 s each on 16 vCPUs (AMD EPYC, Intel Xeon).", "HSE06 single point, 4 runs (156 atoms): 382 to 562 s each on 16 vCPUs (AMD EPYC)."]}